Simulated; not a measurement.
{"formula": "Cu3RhF9", "space_group": "Cc", "property": "magnetic ordering temperature, exchange couplings and magnons", "method": {"name": "r²SCAN+U (U = 3 eV on Cu) fit to collinear orders' energies, with a classical Monte Carlo", "program": "The DFT code and UppASD 6.0.2", "known_error": "Our tests had too few crystals with such spins to give its error."}, "notes": ["These values belong to the calculated collinear order, which may well not be the real one, and another order would have others.", "The couplings are from the energies of collinear orders, with the relaxed crystal held. 67 runs were made, in cells of up to 52 atoms. The k-meshes have 16 to 36 points.", "The Curie–Weiss temperature is much rougher than an ordering temperature, and can have the wrong sign where couplings compete.", "With the same couplings, quantum spins S would have mean-field and Curie–Weiss temperatures (S + 1)/S times as large as these classical ones.", "With a U the couplings and magnons may still be too strong. Classical spins order too low, which can hide that in the temperature.", "An element's sites are numbered as they come in the structure.", "The remaining notes are on the crystal's structure and ground state.", "In our tests on five chlorides and bromides, the gap in r²SCAN with a U was up to 1.5 eV too narrow. We have tested no fluoride, whose gap may be several eV too narrow.", "r²SCAN+U can choose the wrong magnetic order, or give one to a crystal that really has none.", "Where Cu is beyond divalent, the gap and the moments can be false: r²SCAN with a U gave both to LaCuO₃, whose films are paramagnetic metals (Wang et al., arXiv:2504.07369, 2025)."], "caution": "Some of these results are doubtful; see the notes after them.", "structure": {"cell": {"a": 16.383, "b": 4.708, "c": 10.666, "beta": 127.22}, "sites": [["Cu", "4a", 0, 0.015, 0], ["Cu", "4a", 0.125, 0.2973, 0.3939], ["Cu", "4a", 0.3685, 0.2053, 0.1103], ["Rh", "4a", 0.2488, 0.2775, 0.2564], ["F", "4a", 0.0677, 0.0232, 0.9133], ["F", "4a", 0.1268, 0.0819, 0.216], ["F", "4a", 0.1526, 0.4504, 0.589], ["F", "4a", 0.2291, 0.5016, 0.3991], ["F", "4a", 0.2659, 0.0434, 0.1176], ["F", "4a", 0.3428, -0.0069, 0.9217], ["F", "4a", 0.3684, 0.477, 0.2935], ["F", "4a", 0.4375, 0.5057, 0.5942], ["F", "4a", 0.4863, -0.0117, 0.2684]], "relaxed_in": "r²SCAN+U (U = 3 eV on Cu)", "starting_structure": "a calculated one from the Alexandria database"}, "values": {"curie_temperature_K": null}, "ground_state": {"method": "r²SCAN+U", "program": "dft", "energy_above_hull_meV_per_atom": 122, "magnetic_order": "ferrimagnetic", "kind_of_order_is_decided_in_this_method": false}, "notes_on_the_results": {"notes": ["Without a U, this fit gave KCuF₃ five times its measured temperature, so with spins on Cu none of the figures below is given as a value.", "They are fitted to E = −Σ J e·e over pairs of unit vectors, so a positive J favours parallel spins. There are 38 couplings, out to 7.5 Å, which take in those of longer bonds. Of the couplings, 6 are too small to tell from none, and taken as none. The fit has no separate term for 6 bonds within that reach, the shortest at 6.82 Å, so their couplings are either missing or taken in by others. The fit misses the energies by 0.00 meV per spin, where those energies span 2.9 meV per spin. The spins are Cu1 1.0, Cu2 1.0 and Cu3 1.0 μB, by the orders' net moments. One of the orders lies 0.46 meV per spin below the calculated order.", "The chief couplings in meV, each with the first atom's number of such neighbours and how their spins lie: Cu1–Cu2 −0.27 (1 at 3.23 Å, opposed), −1.28 (1 at 3.63 Å, opposed), +0.11 (1 at 4.33 Å, opposed), +0.08 (1 at 5.60 Å, opposed), +0.22 (1 at 5.70 Å, opposed); Cu1–Cu3 −1.99 (1 at 3.35 Å, opposed), +0.23 (1 at 3.58 Å, opposed), +0.01 (1 at 4.43 Å, opposed), +0.06 (1 at 4.75 Å, opposed), +0.19 (1 at 5.48 Å, opposed), +0.05 (1 at 5.69 Å, opposed), −0.01 (1 at 6.62 Å, opposed), −0.02 (1 at 6.69 Å, opposed); Cu2–Cu3 −0.19 (1 at 3.89 Å, parallel), −0.44 (1 at 3.95 Å, parallel), −0.03 (1 at 3.95 Å, parallel), +0.01 (1 at 4.38 Å, parallel), −0.14 (1 at 5.89 Å, parallel), −0.02 (1 at 6.13 Å, parallel), +0.16 (1 at 6.31 Å, parallel), +0.14 (1 at 7.46 Å, parallel); Cu1–Cu1 −0.01 (2 at 4.71 Å, parallel), −0.25 (2 at 5.33 Å, parallel), +0.79 (2 at 6.90 Å, parallel), −0.01 (2 at 6.99 Å, parallel); Cu2–Cu2 −0.01 (2 at 4.71 Å, parallel), +0.01 (2 at 5.66 Å, parallel), +0.02 (2 at 6.02 Å, parallel); Cu3–Cu3 −0.01 (2 at 4.71 Å, parallel), +0.01 (2 at 5.67 Å, parallel), −0.08 (2 at 6.01 Å, parallel), +0.01 (2 at 6.55 Å, parallel).", "All of one atom's couplings add up to: Cu1 +3.66, Cu2 +0.69, Cu3 +0.80 meV. In such a sum each counts as positive where it favours this order. In the model, parallel spins lie 1.7 meV per spin above this order, with the structure held.", "Cooled in UppASD, the model ends in a spiral or canted state, 0.59 meV per spin below this order. That gain is 40.8% of the cooled state's energy. In that state the Cu2–Cu3 pairs at 3.95 Å that are parallel in this order have a mean cosine of +0.19, and the Cu1–Cu2 pairs at 5.70 Å that are opposed in this order have a mean cosine of +0.71.", "In a classical Monte Carlo (UppASD) the cooled state orders at 4.1 K, against 15 K in mean field. That state isn't the collinear order that was calculated. The Curie–Weiss temperature is −6.9 K for these classical spins. In a ferrimagnet the Curie–Weiss temperature describes only the susceptibility far above the transition, and says little about the transition itself.", "The remaining notes are on the crystal's structure and ground state.", "The magnetic order is undecided, since the lowest states are too close to rank with confidence.", "The gap depends on the order: in r²SCAN+U and on the same k-points, another state, with opposed spins and no net moment, has a gap that is 0.08 eV wider."]}, "run_times": {"this_property": ["r²SCAN+U single point, 67 runs (spin-polarised): from 17 s (26 atoms, 36 k-points) to 68 s (52 atoms, 18 k-points) on 16 vCPUs, summing to 48 min.", "UppASD, classical Heisenberg Monte Carlo temperature scan with the model's ground state (6 spins and 64 couplings per cell, supercells of some thousands of spins): 38 s on 16 vCPUs (AMD EPYC).", "Together these used 13 vCPU-hours."]}}